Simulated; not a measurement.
{"formula": "MgCdSe2", "space_group": "P3m1", "property": "point defect", "of": {"defect": "Se on Cd's site"}, "method": {"name": "r²SCAN+rVV10 supercell at one k-point, searched from several starting structures in PBEsol, corrected for its size, and set against HSE06's band edges", "program": "VASP 6.6.1, with our DFT code for the band edges and the permittivity, and pydefect 0.10.1 for the correction"}, "notes": ["Charges from +4 to −2 were calculated, in a supercell of 48 atoms whose images lie 11.0 Å apart. There, at one mean-value k-point, away from Γ, VASP relaxed 30 defect structures with PBEsol, and then, with r²SCAN+rVV10, the best at each charge that the defect held. A relaxation stops, often at its first step in the second functional, once it is predicted to gain under 4 meV more in the first or 8 meV in the second, and that gain is counted. One that runs out of steps may have up to 50 meV left. The size correction (after Kumagai and Oba) uses a static permittivity of 7.8 to 8.2 by axis.", "The remaining notes are on the crystal's structure and ground state.", "The gap in r²SCAN+rVV10 is typically 20 to 30% too narrow, by our tests."], "caution": "Some of these results are doubtful; see the notes after them.", "values": {"host_band_gap_eV": 2.36, "stable_charges": [2, 1, 0, -2], "further_charges_may_be_stable": true, "transition_levels": [{"charges": "+2/+1", "above_valence_band_eV": 0.29, "below_conduction_band_eV": 2.07}, {"charges": "+1/0", "above_valence_band_eV": 0.71, "below_conduction_band_eV": 1.65}, {"charges": "0/-2", "above_valence_band_eV": 1.82, "below_conduction_band_eV": 0.54}], "formation_energy_with_fermi_level_at_valence_band_top_eV": {"+2": 0.74, "+1": 1.03, "0": 1.75, "-1": 3.58, "-2": 5.39}, "formation_energy_with_fermi_level_in_mid_gap_eV": 1.75, "growth_for_these_energies": {"favours_the_defect": "most", "chemical_potentials_from_elements_at_0_K_eV": {"Se": -0.07, "Cd": -1.39}, "in_equilibrium_with": ["the phases into which the crystal would decompose, in its place", "solid CdSe from the Materials Project", "solid MgSe from the Materials Project", "solid MgSe₂ from the Materials Project"]}, "opposite_growth": {"chemical_potentials_from_elements_at_0_K_eV": {"Se": -1.45, "Cd": 0.0}, "in_equilibrium_with": ["the phases into which the crystal would decompose, in its place", "elemental Cd", "solid CdSe from the Materials Project"], "adds_to_formation_energy_eV": 2.77}, "unpaired_electrons": {"+2": 0, "+1": 1, "0": 0, "-2": 0}, "capture_of_a_carrier": {"charge_before": 1, "captures": "electron", "zero_phonon_line_eV": 1.65, "relaxation_energy_eV": 0.6, "mean_phonon_energy_meV": 22, "huang_rhys_factor": 27.5, "classical_barrier_to_nonradiative_capture_eV": 0.46, "emission_peak_if_radiative_eV": 1.05, "emission_width_at_300_K_eV": 0.43}}, "structure": {"cell": {"a": 4.262, "c": 6.922}, "sites": [["Mg", "1a", 0, 0, 0], ["Cd", "1b", "1/3", "2/3", 0.4932], ["Se", "1a", 0, 0, 0.6285], ["Se", "1b", "1/3", "2/3", 0.1111]], "relaxed_in": "r²SCAN+rVV10", "starting_structure": "a calculated one from the Open Quantum Materials Database"}, "ground_state": {"method": "r²SCAN+rVV10", "program": "our DFT code", "energy_above_hull_meV_per_atom": 13, "magnetic_order": "none"}, "notes_on_the_results": {"notes": ["Aligned by the mean electrostatic potential, HSE06's valence-band top lies 0.30 eV below r²SCAN+rVV10's, and its conduction-band bottom 0.18 eV above r²SCAN+rVV10's, whose gap is 1.88 eV with the supercell's settings. Unless it is said below, a deep level stays put while those edges move, so its depth changes by that edge's shift.", "The level (0/−2) takes more than one electron at once, but there the charge −1 lies 0.01 eV higher, so near that a negative U isn't shown.", "At a charge of +2, it has 4 Se at 2.51 to 2.73 Å, where Cd had 4 Se at 2.64 Å. At a charge of +1, with one unpaired electron and 82% of the atoms' spin on two Se, it has 4 Se at 2.54 to 3.04 Å, where Cd had 4 Se at 2.64 Å, and lies 0.5 Å off the site. At a charge of 0, it has 3 Se at 2.55 to 2.61 Å, where Cd had 4 Se at 2.64 Å (of which 1 Se is now 3.40 Å away), and lies 0.9 Å off the site. At a charge of −2, it has 1 Se at 2.41 Å and 2 Mg at 2.60 to 2.63 Å, where Cd had 4 Se at 2.64 Å (of which 3 Se are now 3.36 to 3.81 Å away), and lies 1.9 Å off the site, and one Se atom has moved 1.3 Å away from the defect's site.", "These energies put the crystal 13 meV per atom above its competing phases of other formulas, which is within the functional's error, so it is taken as level with them, which narrows the chemical potentials' range or fixes them.", "At a charge of +1 the defect can capture an electron from the conduction-band bottom, which frees 1.65 eV. The atoms then move, by 4.3 amu^½ Å in mass-weighted distance, and give 0.60 eV to phonons, so the emission peaks at 1.05 eV. Of that relaxation, 0.11 eV is the correction for the cell's size, mostly for the ions' polarisation beyond it. The motion and its forces are only those within the cell. By the forces that set off that motion, the phonons' mean energy is 22 meV, and so the Huang–Rhys factor is 27. That makes the band 0.27 eV wide at half its height in the cold, and 0.43 eV at 300 K. The two states' parabolas cross 0.46 eV up, which is the classical barrier to capture without light. Any error in HSE06's gap passes into these energies. Stiff modes rule the phonons' mean energy, so the Huang–Rhys factor is a lower bound. In our tests in GaN, this method's emission peaks were 0.15 to 0.9 eV too low.", "That near the valence-band top, and at so high a charge, (+2/+1) may not lie in the gap at all, given the error of the correction for the cell's size.", "The level (+2/+1) lies inside r²SCAN's own valence band, and would leave the gap if it moved with that edge to HSE06's. Only the nearest neighbours are listed, so longer bonds may be left out."], "on_the_method": {"known_error": "This sort of defect wasn't checked systematically, but donors' levels deeper than 0.1 eV were 0.4 eV from measured ones on average, and anion vacancies' 0.6 eV; formation energies were 0.5 eV off for Schottky and Frenkel pairs, nearly all in halides, and a like calculation of neutral oxygen vacancies was 0.8 eV off."}}, "run_times": {"this_property": ["Our DFT code, r²SCAN single point, 2 runs (4 atoms): 7 s (108 k-points) and 9 s (450 k-points) on 4 vCPUs (AMD EPYC).", "Our DFT code, r²SCAN single point with band energies, 2 runs (4 atoms, 108 k-points): 6 s (bands at 3 k-points) and 8 s (bands at 69 k-points) on 4 vCPUs (AMD EPYC).", "Our DFT code, HSE06 single point (4 atoms, 108 k-points): 12 s on 16 vCPUs (Intel Xeon).", "Our DFT code, r²SCAN single point with band energies (4 atoms, 240 k-points, bands at 4 k-points): 10 s on 4 vCPUs (Intel Xeon).", "Our DFT code, r²SCAN DFPT Γ-point phonons, permittivity and Born charges with their ground state (4 atoms, 196 k-points, further k-points of its own for the field's response): 58 s on 4 vCPUs (Intel Xeon).", "pydefect, finite-size charge corrections, 28 runs: 2 s each on 4 vCPUs (AMD EPYC), summing to 56 s.", "Its runs, timed or not, include those on the perfect crystal, and any on an element, but not those behind its hull of competing phases."]}}